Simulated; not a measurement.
{"property": "core-level binding energies and their shifts (XPS)", "surface": "Ru(0001), with a full layer of H in fcc hollows", "species": "O3 (ozone), adsorbed whole. 3 of its O are each bonded to 1 Ru of the surface. Within the slab 3 Ru–H bonds opened and 1 Ru–H bond formed.", "structure_from": "r²SCAN+rVV10 in our DFT code relaxed it, after a search with a learned potential. It's the lowest structure found in which the adsorbate stays whole, but the search also met a lower product of a reaction. In that functional it lies at -1.65 eV from the clean slab and the free adsorbate.", "series": ["Core levels after adsorption of oxidants on Ru(0001), with a full layer of H in fcc hollows, changing the oxidant", "Core levels after adsorption of O3 on Ru(0001), changing how the surface is ended"], "slab": "The slab was cut from the bulk crystal, with 4 atomic layers. The lowest 2 are held at the bulk's places. Here its cell has 64 Ru, 16 H and 3 O in all, on 1.01 nm², which makes 0.99 of the added species per nm².", "definition": "A binding energy is the energy that takes one electron out of that atom's core shell, with the other electrons relaxed and the nuclei held, as in the main line of an X-ray photoelectron spectrum (XPS). It counts from the Fermi level. For a shift from a gas, the clean face's work function is added. A shift is this line less the other, so that a positive one is a higher binding energy. Its initial-state part is the change in the depth of the shell's Kohn–Sham level without a hole, and its final-state part is the rest, which is negative where the hole is better screened. Satellites, multiplets and vibrations are left out.", "method": "Plane-wave PAW DFT in VASP 6.6.1, in r²SCAN, RPBE and PBEsol, all on that one structure, with a cutoff of 450 eV, real-space projectors, Gaussian smearing of 0.15 eV, a shifted 3×3 mesh, and the Coulomb kernel cut off across the vacuum. The PAW files are Ru, H and O. Each energy is the difference of two self-consistent total energies, with and without the hole (ΔSCF). The hole is spherical and has no spin, and the rest of the core is frozen. The runs have no spin. The electron goes to the Fermi level. Our own classical correction, for a charge and its mirror image with the calculated dipole, takes out the repulsion of the hole's periodic images. Charges are Bader's, from critic2, and count the hole's own. They're only a rough guide to a shift, since a hole makes its atom's basin swell, and the border between two atoms of one element moves easily. So a species' gain of Bader electrons overstates what the hole draws from the slab, most of all where its atom is bonded to the surface. A bond here is a distance within about 0.4 Å of the sum of two covalent radii.", "scale": "The calculation gives only differences, so each functional is made to match one measured line of each element, which no shift depends on: O 1s at 539.9 eV in H2O gas (as given by Ozaki et al., 2016); Ru 3d5/2 at 280 eV from the Fermi level in ruthenium (as given by the X-Ray Data Booklet).", "known_errors": "Our lab check was on faces of metals, clean and with atoms or small molecules. r²SCAN missed 19 measured shifts of the substrate's own top atoms by 0.07 eV on average, or 20% of their mean size (RPBE by 0.06 eV and PBEsol by 0.06 eV), and by 0.1 at most, and had the right sign in 15 of the 15 of 0.2 eV or more. It missed 34 binding energies by 0.20 eV on average, or 0.05% (RPBE by 0.26 eV and PBEsol by 0.27 eV), and by 0.7 at most. In a change of those from one species or surface to another it missed by 0.29 eV, or 23% of the changes' mean size. That met our own marks. On the molecules by which we chose the PAW files, r²SCAN's shifts differed on average from those of all-electron PySCF, whose whole core relaxes, by 0.03 eV for O (2%; 8 molecules; 0.05 eV in the final-state part alone) and 0.34 eV for Ru (5%; 3 molecules; 0.07 eV in the final-state part alone). In tests on Al, Cu or Ru, a line moved by 0.02 eV on average and 0.07 at most with the holes twice as far apart, at the same coverage (6 holes, in PBEsol); by 0.01 eV on average and 0.02 at most with a finer k-mesh (6 holes, in PBEsol); by 0.04 eV on average and 0.14 at most with a cutoff of 600 eV and exact projectors (6 holes, in r²SCAN). At the top of a tall species the holes' distance moved one by 0.11 eV. No thicker slab of a metal was tested. No shift of a surface species from a free molecule was checked against measurements, and such a one also has the error of the face's vacuum level. The lines are for this coverage, and include the field of the species in the other cells. In three PBEsol tests outside metals, a quarter of the coverage moved a line by 0.14 to 0.37 eV, or 14 to 27% of the species' change to the vacuum level. A line also depends on its structure: bonds 0.02 Å shorter moved one molecule's Hf 4f by 0.22 eV.", "substrate": {"about": "Its own lines are of a hole in a supercell of 96 atoms of the bulk crystal, at the slab's calculated lattice. The scales' crystals have lattices of their own, so even a pure metal's line can differ a little from the one that sets its scale.", "binding_energy_eV": {"Ru 3d5/2": {"r²SCAN": 279.99, "RPBE": 280.0, "PBEsol": 279.99}}, "clean_face's_work_function_eV": {"r²SCAN": 5.0, "RPBE": 4.84, "PBEsol": 5.03}, "work_function_with_the_species_in_r²SCAN_eV": 5.47}, "lines": [{"line": "O 1s", "atom": "O1", "which_is": "O in O3, bonded to O, and to Ru of the surface", "atoms_like_it_with_itself": 2, "bond_lengths_ang": {"O": [1.42], "surface Ru": [2.02]}, "height_over_the_clean_face's_outermost_heavy_atom_ang": 2.0, "binding_energy_eV": {"r²SCAN": 530.38, "RPBE": 530.44, "PBEsol": 530.64}, "shifts": [{"from": "free O3's O bonded to O", "eV": {"r²SCAN": -6.36, "RPBE": -6.3, "PBEsol": -6.1}, "initial-state_part_in_r²SCAN_eV": -1.74, "final-state_part_in_r²SCAN_eV": -4.62}], "in_r²SCAN": {"bader_charge_without_and_with_the_hole_e": [-0.41, -0.3], "species'_gain_of_bader_electrons_with_the_hole": 0.74, "correction_for_the_hole's_images_already_included_eV": -0.01}}, {"line": "O 1s", "atom": "O2", "which_is": "O in O3, bonded to 2 O, and to Ru of the surface", "atoms_like_it_with_itself": 1, "bond_lengths_ang": {"O": [1.42, 1.42], "surface Ru": [2.33]}, "height_over_the_clean_face's_outermost_heavy_atom_ang": 2.1, "binding_energy_eV": {"r²SCAN": 533.05, "RPBE": 533.1, "PBEsol": 533.3}, "shifts": [{"from": "free O3's O bonded to 2 O", "eV": {"r²SCAN": -9.24, "RPBE": -9.09, "PBEsol": -8.93}, "initial-state_part_in_r²SCAN_eV": -4.06, "final-state_part_in_r²SCAN_eV": -5.18}], "in_r²SCAN": {"bader_charge_without_and_with_the_hole_e": [-0.1, -0.09], "species'_gain_of_bader_electrons_with_the_hole": 0.79, "correction_for_the_hole's_images_already_included_eV": 0.0}}, {"line": "Ru 3d5/2", "atom": "Ru3", "which_is": "surface Ru bonded to 2 H and 9 Ru, and to O of the species", "atoms_like_it_with_itself": 2, "bond_lengths_ang": {"H": [1.89, 1.89], "Ru": "2.60 to 2.76", "species O": [2.33]}, "height_over_the_clean_face's_outermost_heavy_atom_ang": 0.0, "binding_energy_eV": {"r²SCAN": 279.84, "RPBE": 279.84, "PBEsol": 279.84}, "shifts": [{"from": "the substrate's own line", "eV": {"r²SCAN": -0.15, "RPBE": -0.15, "PBEsol": -0.15}, "initial-state_part_in_r²SCAN_eV": -0.1, "final-state_part_in_r²SCAN_eV": -0.05}], "in_r²SCAN": {"bader_charge_without_and_with_the_hole_e": [0.26, -0.06], "range_of_the_like_atoms'_initial-state_shifts_from_this_one_eV": [0.0, 0.23], "correction_for_the_hole's_images_already_included_eV": 0.0}}, {"line": "Ru 3d5/2", "atom": "Ru4", "which_is": "surface Ru bonded to 4 H and 9 Ru", "atoms_like_it_with_itself": 1, "bond_lengths_ang": {"H": [1.59, 1.76, 1.76, 1.8], "Ru": "2.68 to 2.75"}, "height_over_the_clean_face's_outermost_heavy_atom_ang": 0.1, "binding_energy_eV": {"r²SCAN": 279.98, "RPBE": 279.99, "PBEsol": 279.92}, "shifts": [{"from": "the substrate's own line", "eV": {"r²SCAN": -0.01, "RPBE": -0.01, "PBEsol": -0.07}, "initial-state_part_in_r²SCAN_eV": -0.15, "final-state_part_in_r²SCAN_eV": 0.14}], "in_r²SCAN": {"bader_charge_without_and_with_the_hole_e": [0.19, -0.17], "correction_for_the_hole's_images_already_included_eV": 0.0}}, {"line": "Ru 3d5/2", "atom": "Ru5", "which_is": "surface Ru bonded to H and 9 Ru, and to O of the species", "atoms_like_it_with_itself": 1, "bond_lengths_ang": {"H": [1.94], "Ru": "2.60 to 2.78", "species O": [2.02]}, "height_over_the_clean_face's_outermost_heavy_atom_ang": 0.0, "binding_energy_eV": {"r²SCAN": 280.08, "RPBE": 280.08, "PBEsol": 280.08}, "shifts": [{"from": "the substrate's own line", "eV": {"r²SCAN": 0.08, "RPBE": 0.08, "PBEsol": 0.08}, "initial-state_part_in_r²SCAN_eV": 0.12, "final-state_part_in_r²SCAN_eV": -0.04}], "in_r²SCAN": {"bader_charge_without_and_with_the_hole_e": [0.35, 0.02], "correction_for_the_hole's_images_already_included_eV": 0.0}}], "agreement_of_the_functionals": {"shifts_whose_sign_they_agree_on": 3, "shifts_whose_sign_they_disagree_on": 0, "other_shifts_within_0.1_eV_of_zero_in_one_or_more": 2, "their_mean_span": "0.13 eV, or 4% of the shifts' mean size"}, "clean_face's_top_atoms'_binding_energies_in_r²SCAN_eV": ["Ru bonded to 3 H and 9 Ru, 0.0 Å deep: 279.77", "Ru bonded to 12 Ru, 2.1 Å deep: 280.10"], "structure": {"about": "In Å, with z along the outward normal. The atoms with lines are numbered, and the rest of the species and the slab's nearest atoms follow.", "cell_ang": [[10.788, 0.0, 0.0], [-5.394, 9.343, 0.0], [0.0, 0.0, 19.0]], "atoms": ["O1 0.00 0.00 0.00", "O2 -1.13 -0.85 0.12", "Ru3 -1.13 -1.88 -1.98", "Ru4 -1.12 2.75 -1.91", "Ru5 -2.47 0.35 -1.98", "O -2.26 0.00 0.00", "H -1.13 2.59 -0.33", "H -2.50 2.06 -1.05", "H 0.24 2.06 -1.04", "H -1.13 4.30 -1.00", "H -2.50 -2.73 -1.00", "H 0.25 -2.73 -1.01", "Ru 0.22 0.36 -1.98", "H -4.10 -0.48 -0.99", "H 1.84 -0.47 -0.99", "Ru -2.48 -1.15 -4.12", "Ru -1.13 -3.46 -4.08", "Ru -1.12 1.18 -4.08", "Ru 0.23 -1.14 -4.12", "Ru -3.82 1.19 -4.11", "Ru -3.85 -1.96 -2.03", "Ru 0.23 5.08 -2.02", "Ru -2.48 3.52 -4.13", "Ru 0.23 3.52 -4.13", "Ru -2.48 5.09 -2.02", "Ru -5.18 0.41 -2.02", "Ru 1.59 -1.95 -2.03", "Ru -3.86 2.77 -2.03", "Ru 1.61 2.77 -2.02", "Ru -2.49 -4.27 -2.02"]}, "run_times": ["the ground state of a slab in VASP, in PBEsol and then RPBE and then r²SCAN (83 atoms): 1,744 s on 16 vCPUs (AMD EPYC).", "a core hole of a slab in VASP, in PBEsol and then RPBE and then r²SCAN, 5 runs (83 atoms): 1,247 to 2,479 s each on 16 vCPUs (AMD EPYC)."]}